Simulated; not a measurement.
{"formula": "CaAu2O4", "space_group": "I4_1/a", "property": "effective masses", "method": {"name": "r²SCAN without spin–orbit coupling or phonons, as the bare bands' conductivity masses, averaged over each edge's carriers at 300 K", "program": "The DFT code and BoltzTraP2 26.3.1"}, "notes": ["A carrier's mass is the harmonic mean over directions.", "The distance to the next band is the least at one k-point, among the states within 0.1 eV of the edge.", "Spin–orbit coupling on its heavy atoms can change the masses markedly.", "Coordinates of k are in the reciprocal axes of the conventional cell.", "The remaining notes are on the crystal's structure and ground state.", "The measured crystal that matches it was made under high pressure, and may be only metastable at normal pressure.", "In our tests on compounds of Rh, Ir, Pd, Pt or Au with oxygen or a halogen, the gap in r²SCAN was typically 30 to 50% narrower than HSE06's, which may itself be too wide.", "With spin–orbit coupling a gap in r²SCAN is usually too narrow, so it needn't be nearer the real one than the gap without."], "caution": "Some of these results are doubtful; see the notes after them.", "structure": {"origin_choice": 2, "cell": {"a": 6.012, "c": 10.069}, "sites": [["Ca", "4a", 0, 0.25, 0.125], ["Au", "8d", 0, 0, 0.5], ["O", "16f", 0.1564, 0.0445, 0.3256]], "relaxed_in": "r²SCAN", "starting_structure": "a measured one from the Crystallography Open Database"}, "values": {"electron_mass_mₑ": 2.5, "electron_masses_by_direction_mₑ": {"in the ab plane": 1.9, "along c": 6.5}, "electron_density_of_states_mass_mₑ": 3.3, "effective_density_of_conduction_states_at_300_K_per_cm3": 1.5e+20, "conduction_bottom_at": "Γ", "distance_to_the_next_conduction_band_eV": 0.56, "hole_mass_mₑ": 5.6, "hole_masses_by_direction_mₑ": {"in the ab plane": 5.6, "along c": 5.6}, "hole_density_of_states_mass_mₑ": 15, "effective_density_of_valence_states_at_300_K_per_cm3": 1.5e+21, "valence_top_at": "zone-boundary point k = (0.5, 0, 0.5)", "distance_to_the_next_valence_band_eV": 0.0}, "ground_state": {"method": "r²SCAN", "program": "dft", "energy_above_hull_meV_per_atom": 0, "magnetic_order": "none"}, "notes_on_the_results": {"notes": ["HSE06 puts the valence top at Γ, so the holes' masses may differ from these.", "With spin–orbit coupling the valence top is at Γ, so the holes' masses may differ from these."], "on_the_method": {"known_error": "We have no test on bands as narrow as its holes', whose masses depend strongly on the functional, and whose real carriers often hop as small polarons."}}, "run_times": {"this_property": ["r²SCAN single point with band energies, 2 runs (14 atoms, 4×4×4 k-mesh): 4 s (bands at 12 k-points) and 11 s (bands at 48 k-points) on 4 vCPUs (AMD EPYC).", "r²SCAN single point with band energies, 4 runs (14 atoms, 4×4×4 k-mesh): from 9 s to 18 s (both of those: bands at 320 k-points) on 16 vCPUs (AMD EPYC), summing to 55 s.", "BoltzTraP2, band interpolation and Boltzmann transport (14 atoms, 8 bands, 566 irreducible k-points): 19 s on 4 vCPUs (AMD EPYC).", "Together these used 17 vCPU-minutes."]}}